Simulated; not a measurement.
{"formula": "C7H3Br2N", "space_group": "C2/m", "property": "refractive index and optical absorption", "method": {"name": "r²SCAN+rVV10 by independent particles, moved to HSE06's gap, without excitons, local fields, phonons or spin–orbit coupling", "program": "dft", "known_error": "In our tests on three crystals of molecules or rare-gas atoms the refractive index was 6 to 9% too high, partly because their relaxed cells are denser than the measured ones."}, "notes": ["Local fields, which are strong in a molecule or a molecular ion, would lower the index most along its bonds, and can halve the birefringence.", "The onsets rest on HSE06's gap, which is too narrow in such crystals, and leave out excitons, which lower a real edge and so take back much of that error, or reverse it. In our two tests, that gap lay 0.3 and 0.4 eV above the measured edge of absorption.", "Coordinates of k are in the reciprocal axes of the conventional cell.", "The remaining notes are on the crystal's structure and ground state.", "In a crystal of molecules, the gap in r²SCAN+rVV10 was typically 35 to 45% narrower than by G₀W₀ in our tests."], "values": {"refractive_index_at_long_wavelengths": 1.88, "electronic_permittivity": 3.54, "refractive_index_at_589_nm": 1.94, "refractive_index_at_589_nm_by_polarisation": {"at 29° from c": 1.57, "along b": 2.1, "at 17° from a": 2.1}, "birefringence_at_long_wavelengths": 0.469, "birefringence_at_589_nm": 0.53, "abbe_number": 20, "onset_of_direct_absorption_at_1_per_μm_eV": 4.18, "onset_above_band_gap_eV": 0.05, "onset_of_direct_absorption_at_10_per_μm_eV": 4.26, "direct_absorption_at_589_nm_per_μm": 0, "efficiency_of_an_ideal_solar_cell_0.5_μm_thick_by_direct_absorption_percent": 0.0}, "structure": {"cell": {"a": 18.125, "b": 21.079, "c": 3.878, "beta": 101.48}, "sites": [["C", "4g", 0, 0.1122, 0], ["C", "4g", 0, 0.2447, 0], ["C", "4g", 0, 0.312, 0], ["C", "4i", 0.183, 0, 0.5837], ["C", "4i", 0.254, 0, 0.4824], ["C", "4i", 0.3938, 0, 0.2843], ["C", "8j", 0.0604, 0.1446, 0.9115], ["C", "8j", 0.06, 0.2103, 0.9124], ["C", "8j", 0.1402, 0.4425, 0.6656], ["C", "8j", 0.2095, 0.4429, 0.5672], ["H", "4g", 0, 0.0608, 0], ["H", "4i", 0.4478, 0, 0.2043], ["H", "8j", 0.1068, 0.1188, 0.8405], ["H", "8j", 0.1127, 0.3981, 0.7024], ["N", "4g", 0, 0.367, 0], ["N", "4i", 0.1253, 0, 0.669], ["Br", "8j", 0.1413, 0.256, 0.7959], ["Br", "8j", 0.2434, 0.1339, 0.514]], "relaxed_in": "r²SCAN+rVV10", "starting_structure": "a measured one from the Crystallography Open Database"}, "ground_state": {"method": "r²SCAN+rVV10", "program": "dft", "energy_above_hull_meV_per_atom": 361, "magnetic_order": "none"}, "notes_on_the_results": {"notes": ["Every transition is moved up by 0.77 eV, which makes the least direct gap 4.18 eV, as in HSE06. The band gap in HSE06 is 4.13 eV, and without phonons nothing is absorbed between the two.", "The transition across r²SCAN+rVV10's least direct gap, at the zone-boundary point k = (0, 1, 0), is weak: its Kane energy 2|p|²/m is 0.51 eV, as a mean over polarisations. The first transition at that point whose mean Kane energy is 1 eV or more lies 0.67 eV higher. But absorption is strong just above that gap, so the transition across the least direct gap doesn't describe the edge.", "Some polarisation reaches 1 per μm at 4.18 eV, and at 4.60 eV all of them do, a spread of 0.43 eV. The first polarisation lies along b and the last at 24° from c, 90° apart.", "Up to 11 eV, the mean ε₂, smoothed by 0.1 eV, has 5 peaks, of which the lowest in energy and the most prominent are 4.0 at 5.0 eV, 5.1 at 5.7 eV, 2.9 at 9.3 eV and 5.4 at 10.6 eV."]}, "run_times": {"this_property": ["HSE06 single point with band energies (52 atoms, 10 k-points, bands at 5 k-points): 59 s on 32 vCPUs (Intel Xeon).", "r²SCAN+rVV10 single point with independent-particle optics (52 atoms, 28 k-points, 255 bands, k·p interpolation between the k-points): 39 s on 16 vCPUs (AMD EPYC).", "r²SCAN+rVV10 single point with independent-particle optics (52 atoms, 28 k-points, 1 k-point for the optics, 81 empty bands): 20 s on 16 vCPUs (AMD EPYC).", "Together these used 47 vCPU-minutes."]}}